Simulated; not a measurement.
{"formula": "BaSr2In3", "space_group": "P4/mmm", "property": "electric field gradients and quadrupole couplings", "method": {"name": "r²SCAN", "program": "dft", "known_error": "In our tests on 74 crystals, 83 quadrupole couplings of various elements lay typically 10% from the measured ones, and within 25% four times in five, though small ones can be far off."}, "notes": ["The gradients are for atoms at rest. Vzz is the tensor's principal value of largest size. A coupling is the size of eQVzz/h, for the isotope's tabulated quadrupole moment Q (Stone, IAEA, INDC(NDS)-0833, 2021). A site's number counts its element's sites in the structure's order.", "Spin–orbit coupling is left out, which can move the gradients at and beside In. In our tests it moved some heavy elements' by next to nothing, and Bi's in Bi₂Se₃ by over half."], "caution": "Some of these results are doubtful; see the notes after them.", "structure": {"cell": {"a": 4.121, "c": 12.401}, "sites": [["Ba", "1a", 0, 0, 0], ["Sr", "2g", 0, 0, 0.3393], ["In", "1d", 0.5, 0.5, 0.5], ["In", "2h", 0.5, 0.5, 0.1824]], "relaxed_in": "r²SCAN", "starting_structure": "a calculated one from the Alexandria database"}, "values": {"sites": {"Ba": {"Vzz_1e21_V_per_m2": -3.14, "asymmetry": 0.0, "isotope": "137Ba", "quadrupole_coupling_size_MHz": 17.9, "highest_NQR_line_MHz": 8.95}, "Sr": {"Vzz_1e21_V_per_m2": 0.44, "asymmetry": 0.0, "isotope": "87Sr", "quadrupole_coupling_size_MHz": 3.22, "highest_NQR_line_MHz": 0.537}, "In1": {"Vzz_1e21_V_per_m2": 0.73, "asymmetry": 0.0, "Vzz_axis": "along c (towards a neighbouring In)", "isotope": "115In", "quadrupole_coupling_size_MHz": 13.6, "highest_NQR_line_MHz": 2.26}, "In2": {"Vzz_1e21_V_per_m2": -0.68, "asymmetry": 0.0, "Vzz_axis": "along c", "isotope": "115In", "quadrupole_coupling_size_MHz": 12.7, "highest_NQR_line_MHz": 2.12}}}, "ground_state": {"method": "r²SCAN", "program": "dft", "energy_above_hull_meV_per_atom": 37, "magnetic_order": "none"}, "notes_on_the_results": {"notes": ["At In1, a coarser mesh of k-points changes the gradient by 17%.", "At In2, a coarser mesh of k-points changes the gradient by 6%.", "By Löwdin's projections, In1's p orbital along the axis of Vzz holds 0.69 electrons, and the two across it 0.71 each on average; In2's p orbital along the axis of Vzz holds 0.69 electrons, and the two across it 0.69 each on average. These counts move charge from anions to cations, so they compare only between sites with like neighbours, and to about 0.03 electron. In our tests an imbalance of under 0.2 electron followed the gradient poorly.", "At Ba and Sr, a coarser mesh of k-points may change the gradient by up to a quarter, or by 0.04 × 10²¹ V/m² where it is small."]}, "run_times": {"this_property": ["r²SCAN single point with electric field gradients (6 atoms, 1,960 k-points): 11 s on 16 vCPUs (AMD EPYC).", "r²SCAN single point with electric field gradients (6 atoms, 968 k-points): 19 s on 4 vCPUs (AMD EPYC).", "r²SCAN single point (6 atoms, 432 k-points): 14 s on 4 vCPUs (AMD EPYC).", "Together these used 5.1 vCPU-minutes."]}}